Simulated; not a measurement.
{"formula": "MgPd6Al", "space_group": "P4/mmm", "property": "plasma frequency and Fermi velocity", "method": {"name": "r²SCAN", "program": "The DFT code and BoltzTraP2 26.3.1", "known_error": "In our tests on 28 metals, its plasma frequencies missed the measured ones by 13% in the median and were mostly too high, most of all in the magnets Fe and FeSn, at 1.7 and 2.6 times the measured."}, "notes": ["BoltzTraP2 interpolated the bands from 14773 irreducible k-points. The sums over the Fermi surface are at 300 K, without spin–orbit coupling. The plasma frequency is Drude's, unscreened. All electrons are taken to have one mean free path λ, which isn't calculated. Correlations that make electrons heavier are left out."], "values": {"plasma_frequency_eV": 5.23, "rms_fermi_velocity_1e5_m_per_s": 4.34, "resistivity_times_mean_free_path_1e-16_ohm_m2": 9.59, "lowest_plasma_frequency_eV": 5.15, "highest_plasma_frequency_eV": 5.4, "resistivity_times_mean_free_path_along_best_axis_1e-16_ohm_m2": 9.28, "resistivity_times_mean_free_path_along_worst_axis_1e-16_ohm_m2": 9.75}, "structure": {"cell": {"a": 5.551, "c": 3.852}, "sites": [["Mg", "1a", 0, 0, 0], ["Pd", "2f", 0, 0.5, 0], ["Pd", "4k", 0.2557, 0.2557, 0.5], ["Al", "1c", 0.5, 0.5, 0]], "relaxed_in": "r²SCAN", "starting_structure": "a calculated one from the Alexandria database"}, "ground_state": {"method": "r²SCAN", "program": "dft", "energy_above_hull_meV_per_atom": 29, "magnetic_order": "none"}, "notes_on_the_results": {"notes": ["The plasma frequency is 5.15 eV in the ab plane and 5.40 along c, with a root mean square of 5.23. On their own k-mesh, these sums have 0.83 states per eV and atom at the Fermi level.", "The resistivity times λ is 9.75 × 10⁻¹⁶ Ω m² in the ab plane and 9.28 along c, with a harmonic mean of 9.59."]}, "run_times": {"this_property": ["r²SCAN single point with band energies, 2 runs (8 atoms, 350 k-points): 15 s (bands at 70 k-points) and 16 s (bands at 180 k-points) on 4 vCPUs (AMD EPYC).", "r²SCAN single point with band energies, 30 runs (8 atoms, 350 k-points): from 9 s (bands at 420 k-points) to 18 s (bands at 1,137 k-points) on 16 vCPUs (AMD EPYC), summing to 7.2 min.", "BoltzTraP2, band interpolation and Boltzmann transport, 5 runs (8 atoms, 7 bands): from 9 s (420 irreducible k-points) to 77 s (2,652 irreducible k-points) on 4 vCPUs (AMD EPYC), summing to 2.0 min.", "BoltzTraP2, band interpolation and Boltzmann transport, 2 runs (8 atoms, 7 bands): 4.2 min (7,200 irreducible k-points) and 23 min (14,773 irreducible k-points) on 32 vCPUs (AMD EPYC).", "Together these used 17 vCPU-hours."]}}